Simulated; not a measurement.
{"formula": "In3Zr3TiSe8", "space_group": "R-3m", "property": "magnetic moments under pressure", "method": {"name": "r²SCAN+rVV10, from cells of slightly less and more volume with the shape and atoms relaxed, at 0 K", "program": "dft", "known_error": "In our tests of r²SCAN on three strongly magnetic metals, the net moment's fall with pressure was within 12% of the measured one in two of them, but three times too small in YFe₂, and in 29 crystals whose d ln m/d ln V was 1 or more, another meta-GGA found no magnetic order in half, and typically differed by a factor of two in the rest."}, "notes": ["The remaining notes are on the crystal's structure and ground state.", "Without a U, r²SCAN+rVV10 can turn an insulating sulfide or selenide with moments into a metal, as r²SCAN did GaV₄S₈ in our tests, though most such metals had no gap in HSE06 either.", "r²SCAN+rVV10 can give a metal moments that are too large, or that the real one lacks, and can choose the wrong order."], "caution": "Some of these results are doubtful; see the notes after them.", "structure": {"cell": {"a": 7.489, "c": 23.472}, "sites": [["In", "9d", 0.5, 0, 0.5], ["Zr", "9e", 0.5, 0, 0], ["Ti", "3a", 0, 0, 0], ["Se", "6c", 0, 0, 0.2636], ["Se", "18h", 0.1639, 0.8361, 0.0681]], "relaxed_in": "r²SCAN+rVV10", "starting_structure": "a calculated one from the Alexandria database"}, "values": {"log_moment_slope_with_log_volume": 0.79, "hydrostatic_bulk_modulus_GPa": 41.7}, "ground_state": {"method": "r²SCAN+rVV10", "program": "dft", "energy_above_hull_meV_per_atom": 68, "magnetic_order": "antiferromagnetic"}, "notes_on_the_results": {"notes": ["With 2% less and more volume (steps of 0.02 in ln V), and the shape and atoms relaxed, in the same magnetic order, the pressure changes by +0.87 and −0.80 GPa, which is a bulk modulus of 41.7 GPa. Each 1% of volume changes a by 0.28% and c by 0.44%.", "The integral of the spin density's size, which is 0.11 μB per atom, changes by −1.70% when squeezed and by +1.46% when stretched, so d ln m/d ln V is 0.79.", "Its elastic constants didn't settle whether the structure is mechanically stable, and these results are for it with its symmetry kept."]}, "run_times": {"this_property": ["r²SCAN+rVV10 relaxation in a fixed cell, 7 runs (30 atoms, 120 k-points, spin-polarised): from 3.4 min (2 steps) to 11 min (3 steps) on 16 vCPUs (Intel Xeon), summing to 41 min."]}}